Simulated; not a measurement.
{"formula": "CsK2PdO2", "space_group": "Pnnm", "property": "refractive index and optical absorption", "method": {"name": "r²SCAN+rVV10 by independent particles, moved to HSE06's gap, without excitons, local fields, phonons or spin–orbit coupling", "program": "dft", "known_error": "We have no test on magnets, and in our tests on 54 other crystals with direct gaps over 1.2 eV, it missed the refractive index measured below the gap by 3% on average."}, "notes": ["The onsets share the error of HSE06's gap. In our one test on a magnet of a 4d or 5d metal HSE06's gap was about 2 eV wider than the measured one, and in 44 magnetic insulators of 3d metals it missed by 0.7 eV on average.", "The remaining notes are on the crystal's structure and ground state.", "Without a U, the gap in r²SCAN+rVV10 of a compound with moments on an open d shell can be several times too narrow.", "r²SCAN+rVV10 can choose the wrong magnetic order, or give one to a crystal that really has none."], "caution": "Some of these results are doubtful; see the notes after them.", "structure": {"cell": {"a": 6.012, "b": 10.282, "c": 4.599}, "sites": [["Cs", "2a", 0, 0, 0], ["K", "4g", 0.4197, 0.2279, 0], ["Pd", "2c", 0, 0.5, 0], ["O", "4g", 0.2267, 0.6343, 0]], "relaxed_in": "r²SCAN+rVV10", "starting_structure": "a calculated one from the Alexandria database"}, "values": {"refractive_index_at_long_wavelengths": 1.94, "electronic_permittivity": 3.77, "refractive_index_at_589_nm": 1.81, "refractive_index_at_589_nm_by_polarisation": {"along a": 1.68, "along b": 2.02, "along c": 1.71}, "birefringence_at_long_wavelengths": 0.107, "birefringence_at_589_nm": 0.337, "abbe_number": null, "onset_of_direct_absorption_at_1_per_μm_eV": 1.9, "onset_above_band_gap_eV": 0.08, "onset_of_direct_absorption_at_10_per_μm_eV": 1.94, "direct_absorption_at_589_nm_per_μm": 0, "efficiency_of_an_ideal_solar_cell_0.5_μm_thick_by_direct_absorption_percent": 8.3}, "ground_state": {"method": "r²SCAN+rVV10", "program": "dft", "energy_above_hull_meV_per_atom": 60, "magnetic_order": "antiferromagnetic", "kind_of_order_is_decided_in_this_method": false}, "notes_on_the_results": {"notes": ["Every transition is moved up by 1.52 eV, which makes the least direct gap 1.90 eV, as in HSE06. The band gap in HSE06 is 1.81 eV, and without phonons nothing is absorbed between the two.", "The transition across r²SCAN+rVV10's least direct gap is forbidden or nearly so: its Kane energy 2|p|²/m is under 0.01 eV. The first transition at that point whose mean Kane energy is 1 eV or more lies 1.75 eV higher. But absorption is strong just above that gap, so the transition across the least direct gap doesn't describe the edge.", "The polarisations' onsets lie close together: their spread, from where one reaches 1 per μm to where all do, is 0.02 eV.", "Up to 9 eV, the mean ε₂, smoothed by 0.1 eV, has 5 peaks, of which the lowest in energy and the most prominent are 1.2 at 2.0 eV, 5.0 at 3.9 eV, 4.2 at 5.2 eV and 2.7 at 8.4 eV.", "The mean index doesn't rise from 656 nm to 486, where it is 2.42 and 2.03, so it has no Abbe number.", "Sunlight (AM1.5G) offers 19.3 mA/cm² above the band gap of 1.81 eV, of which a film 500 nm thick on a mirror, with no reflection at its front, absorbs 6.0 by direct transitions. With only the radiative loss of a perfect absorber with that gap, a film's efficiency would be 8.3%. That is as uncertain as the absorption near the edge.", "The shift exceeds the gap that it corrects, so the strength of the absorption near the edge is uncertain. Where that absorption is strong, the index is uncertain too, even at long wavelengths. In a magnet one shift for all transitions is crude, and those within an ion's own shell, which colour many such crystals, are missing.", "The order of its spins splits polarisations that the given structure makes alike, so the spread of the onsets is unsure, and the birefringence may owe something to that order.", "HSE06 can hold up moments and open a false gap in a compound of a 4d or 5d metal that is really a metal, as many ruthenates and molybdates are.", "The remaining notes are on the crystal's structure and ground state.", "The magnetic order is undecided, since the lowest states are too close to rank with confidence.", "The gap depends on the order: in r²SCAN+rVV10 and on the same k-points, another state, with a net moment of 1.0 μB per formula unit, has a gap that is 0.07 eV narrower."]}, "run_times": {"this_property": ["HSE06 single point with band energies (24 atoms, 16 k-points, bands at 8 k-points, spin-polarised): 2.9 min on 32 vCPUs (Intel Xeon).", "r²SCAN+rVV10 single point with independent-particle optics (24 atoms, 72 k-points, 36-point k-mesh for the optics, 239 bands, k·p interpolation between the k-points, spin-polarised): 1.9 min on 16 vCPUs (Intel Xeon).", "r²SCAN+rVV10 single point with independent-particle optics (24 atoms, 72 k-points, 1 k-point for the optics, 50 empty bands, spin-polarised): 63 s on 16 vCPUs (Intel Xeon).", "Together these used 2.3 vCPU-hours."]}}